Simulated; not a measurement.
{"subject": "A step of wet etching: the Hf–O bond of Hf(OH)₃–OHf(OH)₃, attacked in water by F⁻, with no further water molecules", "context": "The cluster is a free molecule that stands for one site of HfO₂, with no lattice to hold it. A metal starts with at most four neighbours here, fewer than it has in many solids, and so may react far more easily than its film. Its levels include its uptake of water, which is taken to be fast, so they aren't like for like with a nonmetal's. It can take up only the case's own few waters, which it shares with any second metal, so it may still have too few. The etchant is met in ammonium fluoride and buffered HF. Clusters and etchants are crossed systematically, so this needn't be a workable etch, and one step's rate isn't a film's etch rate.", "cluster_smiles": "[OH][Hf]([OH])([OH])[O:2][Hf:1]([OH])([OH])[OH]", "etchant_smiles": "[F-:3]", "numbered_atoms": "1 is the centre, 2 leaves it, and 3 or an atom like it attacks. Protons on N, O, S and halogens are free to move, so the names are of the starting forms.", "total_charge": -1, "method": {"search": "A learned potential (OrbMol-v2), with a correction for the solvent that we fitted to DFT, searched at random for the complexes, intermediates and saddles, with protons passing directly or by way of the other molecules. It kept only paths on which the named etchant breaks the named bond, though a water may bind the centre too, and which leave the cluster's other bonds whole. So an attack by another of the molecules, on another bond or on a capping group may be faster. It also left out structures with a further bridge to a metal, which can be much lower. Most of that search ran on a quicker network that we taught to copy the potential, which then refined the lowest. A second search tried more of the waters on each metal, and other ways of sharing them and their protons, at the minima and saddles of the likelier paths, and a third did so again at those that then seemed to decide the barrier. DFT converged those that seemed clearly lower, and ωB97M-V chose among them. B3LYP-D4 binds each of a metal's ligands about 10 kJ/mol more weakly than ωB97M-V. That, and its liking for H₃O⁺, were then allowed for in choosing those forms, the paths and the side wells. All structures are closed shells, so no path by way of radicals, or of the solid's own electrons and holes, was searched.", "structures_and_vibrations": "B3LYP-D4 in PySCF, in a C-PCM continuum of water with SMD's radii (but at least 2 Å for metals), then converged the lowest candidates, followed each saddle downhill to both its ends by relaxations in short steps, and gave the vibrations, by differences of its forces. Its basis is def2-SVP on H to F, and def2-TZVP on heavier atoms without the main groups' f functions, with diffuse functions on N, chalcogens and halogens. Every structure, vibration and energy here is from DFT or beyond. ", "energies": "Final energies are single points by PySCF, in the def2-TZVPD basis with density fitting, in SMD's continuum of water at 25 °C, with SMD18's radii for Br and I and at least 2 Å for each metal. Elements past Kr have def2's scalar-relativistic core potentials, and there is no other relativity, no spin–orbit coupling and no counterpoise correction. The second continuum is C-PCM, with 1.2 times the van der Waals radii (1.32 Å for H, and at least 2.4 Å for metals) and no surface tensions. The values in a vacuum are on the same structures. There most ions with two or more negative charges don't bind their last electrons, which only the basis holds in. CCSD(T) is a composite estimate of its basis limit in a vacuum, with ωB97M-V's solvation energy added: Hartree–Fock in quadruple zeta, MP2's correlation extrapolated from triple and quadruple zeta (both by PySCF), and Psi4's DLPNO-CCSD(T) less its local MP2 in triple zeta, with its normal cut-offs, but for a tight one on pairs and looser ones on triples. The bases are jun-cc-pV(n+d)Z for H, B to F and Al to Cl, cc-pwCVnZ for the d block, and aug-cc-pwCVnZ less its highest diffuse shell for the heavier p block, with core potentials from Cu on. The d block's outer cores and the heavier p block's d shells are correlated, and other cores are frozen. On 14 small reactions of ours, the local approximation was 0.014 eV (0.6% of their mean size) from canonical CCSD(T) on average, and at most 0.04 eV (3%), and bound every complex a little too weakly.", "charges_and_bond_orders": "Charges, Wiberg's bond orders (both in intrinsic atomic orbitals) and frontier levels are ωB97M-V's in SMD. Atoms are numbered by their lines in that point's own structure, and angles are in degrees.", "free_energies": "A free energy adds to each method's energy the zero-point and thermal terms of a rigid rotor and harmonic oscillator, with Grimme's free-rotor entropy for soft modes, at 1 mol/L. Each state is the lowest arrangement that was found for it, with no symmetry number or entropy of conformers, so values are for one bond. Changes of conformer and of hydrogen bonds, the moves of protons away from an intermediate's centre or within the reactants' and products' complexes, and a metal's uptake of water are all taken to be fast.", "barriers_and_rates": "The barrier is the largest rise in free energy along the path, from the separate reactants, their complex, or any intermediate that is reached before that rise's top. B3LYP-D4, with estimated thermal terms, judges which minima off the path are so reached. But where such a minimum seemed deep enough to raise the barrier, and its way in lay within about 30 kJ/mol of that top, ωB97M-V at 25 °C settles it for all methods. Every method's barrier is along the path that is lowest by ωB97M-V, which needn't be its own lowest. Rates are Eyring's, with no tunnelling or recrossing. The continuum is that of pure water at 25 °C at every temperature, which is a rough stand-in for a hot or concentrated bath, and its own entropy is counted in the energy. Bringing molecules together costs a gas's entropy here, so a barrier from the separate reactants probably grows too fast with temperature, by roughly 15 kJ/mol in 100 K, and these rates give no reliable activation energy."}, "known_errors": "These calculations missed their check against measurements, in every method. On 31 measured rates of molecules in water, ωB97M-V's barriers are 13 kJ/mol (17%) off on average, which is over a hundredfold in rate. It orders 49 of 53 clearly different pairs of molecules' rates rightly, but its differences are about as far off as the measured ones are large. Against 19 etch rates of Si, Ge and their compounds, each taken as one site's barrier, it's 27 kJ/mol (30%) off, and orders only 16 of 21 clear pairs rightly, so it doesn't predict selectivities. Its 22 activation energies are 30 kJ/mol (51%) too low on average. No molecule tested an oxidation, fluoride's attack on Si, or any bond of Si or Ge but Si–O, and nothing tested HfO₂, ZrO₂, a low-k film or any III–V compound but AlN. For metals, ωB97M-V's barriers are 15 kJ/mol (29%) too low on average for eight exchanges on dissolved Al and Ga. Against nine etch rates of metals' oxides they are 44 (54%) too low, and order only 8 of 14 clear pairs rightly. The continuum alone hydrates a small ion too weakly, so with few waters the separate reactants lie too high, by tens of kJ/mol where there are none, and the levels above them are too low. The barrier can still be much higher, with so little water to carry a proton or hydrate the group that leaves. In our own tests, three new searches in place of the one, with an earlier and less thorough way of following them up, moved 102 barriers by 4 kJ/mol (6%) on average, 13 of them by over 10, and by at most 26. Converging and vibrating the structures again in a triple-zeta basis on every atom moved 21 smaller cases' barriers by 1.2 kJ/mol (1.4%) on average, and by at most 4. The forces leave out the grid's response. Adding it, on a finer grid, moved 34 structures' free energies by 0.3 kJ/mol on average (0.4% of a typical barrier), and by at most 3.", "separate_reactants": {"about": "The zero of every level is the cluster alone at 1 mol/L, and the etchant together with its waters at 1 mol/L, each in the continuum. Its metal has taken up no more water there, so the other levels include any that it then binds.", "cluster": {"centre": "Hf6", "centre's_charge": 1.86, "centre's_neighbours": [{"atoms": "Hf6–O5", "group": "O(Hf), which leaves", "length_ang": 1.968, "bond_order": 0.92, "charge": -0.86, "hydrogen_bonds_accepted": 0}, {"atoms": "Hf6–O7", "group": "OH", "length_ang": 1.984, "bond_order": 0.88, "charge": -0.87, "hydrogen_bonds_accepted": 0, "angle_from_the_leaving_atom": 113}, {"atoms": "Hf6–O8", "group": "OH", "length_ang": 2.009, "bond_order": 0.8, "charge": -0.87, "hydrogen_bonds_accepted": 1, "angle_from_the_leaving_atom": 103}, {"atoms": "Hf6–O9", "group": "OH", "length_ang": 1.998, "bond_order": 0.85, "charge": -0.88, "hydrogen_bonds_accepted": 0, "angle_from_the_leaving_atom": 109}], "highest_filled_eV": -10.87, "lowest_empty_eV": 0.514}, "etchant_with_its_waters": {"molecules": "F⁻", "highest_filled_eV": -10.196}}, "mechanism": "binding first: the metal takes a new group, beside its waters or in place of one, and the bond breaks afterwards", "lowest_path_found": [{"point": "the reactants' complex", "molecules": "Hf₂H₆O₇ + F⁻", "free_energy_at_25_C_kJ_per_mol": {"ωB97M-V": -40.4, "PBE0-D3(BJ)": -47.3, "r²SCAN-D4": -54.2, "LC-ωPBE-D3(BJ)": -37.8, "ωB97M-V in C-PCM": -53.9}, "energy_without_thermal_terms_by_ωB97M-V_kJ_per_mol": -71.1, "centre": "Hf6", "centre's_charge": 1.82, "centre's_neighbours": [{"atoms": "Hf6–O5", "group": "O(Hf), which leaves", "length_ang": 1.971, "bond_order": 0.9, "charge": -0.87, "hydrogen_bonds_accepted": 0}, {"atoms": "Hf6–O7", "group": "OH", "length_ang": 2.008, "bond_order": 0.82, "charge": -0.9, "hydrogen_bonds_accepted": 0, "angle_from_the_leaving_atom": 107}, {"atoms": "Hf6–O8", "group": "OH", "length_ang": 2.012, "bond_order": 0.82, "charge": -0.9, "hydrogen_bonds_accepted": 0, "angle_from_the_leaving_atom": 111}, {"atoms": "Hf6–O9", "group": "OH", "length_ang": 1.959, "bond_order": 0.97, "charge": -0.89, "hydrogen_bonds_accepted": 0, "angle_from_the_leaving_atom": 111}]}, {"point": "saddle 1", "what": "Between the two ends of its descents, Hf6–F10 forms.", "unstable_mode_per_cm": "56i", "that_mode_mostly_changes": ["Hf6–F10"], "free_energy_at_25_C_kJ_per_mol": {"ωB97M-V": -26.9, "PBE0-D3(BJ)": -31.3, "r²SCAN-D4": -42.0, "LC-ωPBE-D3(BJ)": -21.7, "ωB97M-V in C-PCM": -36.2}, "energy_without_thermal_terms_by_ωB97M-V_kJ_per_mol": -65.8, "centre": "Hf6", "centre's_charge": 1.83, "centre's_neighbours": [{"atoms": "Hf6–O5", "group": "O(Hf), which leaves", "length_ang": 1.975, "bond_order": 0.88, "charge": -0.88, "hydrogen_bonds_accepted": 0}, {"atoms": "Hf6–O7", "group": "OH", "length_ang": 1.998, "bond_order": 0.88, "charge": -0.86, "hydrogen_bonds_accepted": 0, "angle_from_the_leaving_atom": 112}, {"atoms": "Hf6–O8", "group": "OH", "length_ang": 2.003, "bond_order": 0.83, "charge": -0.92, "hydrogen_bonds_accepted": 0, "angle_from_the_leaving_atom": 109}, {"atoms": "Hf6–O9", "group": "OH", "length_ang": 2.003, "bond_order": 0.83, "charge": -0.92, "hydrogen_bonds_accepted": 0, "angle_from_the_leaving_atom": 109}, {"atoms": "Hf6–F10", "group": "F", "length_ang": 3.102, "bond_order": 0.05, "charge": -0.75, "hydrogen_bonds_accepted": 3, "angle_from_the_leaving_atom": 91}]}, {"point": "intermediate 1", "what": "an intermediate with the bond whole, and a new group other than water on the metal", "molecules": "Hf₂H₆O₇F⁻", "free_energy_at_25_C_kJ_per_mol": {"ωB97M-V": -107.8, "PBE0-D3(BJ)": -101.2, "r²SCAN-D4": -114.6, "LC-ωPBE-D3(BJ)": -100.6, "ωB97M-V in C-PCM": -133.4}, "energy_without_thermal_terms_by_ωB97M-V_kJ_per_mol": -145.7, "centre": "Hf6", "centre's_charge": 1.78, "centre's_neighbours": [{"atoms": "Hf6–O5", "group": "O(Hf), which leaves", "length_ang": 2.016, "bond_order": 0.79, "charge": -0.88, "hydrogen_bonds_accepted": 0}, {"atoms": "Hf6–O7", "group": "OH", "length_ang": 2.044, "bond_order": 0.75, "charge": -0.92, "hydrogen_bonds_accepted": 0, "angle_from_the_leaving_atom": 120}, {"atoms": "Hf6–O8", "group": "OH", "length_ang": 2.08, "bond_order": 0.66, "charge": -0.9, "hydrogen_bonds_accepted": 1, "angle_from_the_leaving_atom": 91}, {"atoms": "Hf6–O9", "group": "OH", "length_ang": 2.044, "bond_order": 0.75, "charge": -0.93, "hydrogen_bonds_accepted": 0, "angle_from_the_leaving_atom": 120}, {"atoms": "Hf6–F10", "group": "F", "length_ang": 2.04, "bond_order": 0.6, "charge": -0.62, "hydrogen_bonds_accepted": 0, "angle_from_the_leaving_atom": 93}]}, {"point": "saddle 2", "what": "Between the two ends of its descents, H13 moves from O7 to O5.", "unstable_mode_per_cm": "1299i", "that_mode_mostly_changes": ["O5–H13", "O7–H13"], "free_energy_at_25_C_kJ_per_mol": {"ωB97M-V": 5.8, "PBE0-D3(BJ)": -0.5, "r²SCAN-D4": -16.9, "LC-ωPBE-D3(BJ)": 9.1, "ωB97M-V in C-PCM": -10.5}, "energy_without_thermal_terms_by_ωB97M-V_kJ_per_mol": -27.2, "centre": "Hf6", "centre's_charge": 1.86, "centre's_neighbours": [{"atoms": "Hf6–O5", "group": "OH(Hf), which leaves", "length_ang": 2.12, "bond_order": 0.55, "charge": -0.89, "hydrogen_bonds_accepted": 0}, {"atoms": "Hf6–O7", "group": "OH", "length_ang": 2.243, "bond_order": 0.4, "charge": -0.85, "hydrogen_bonds_accepted": 1, "angle_from_the_leaving_atom": 64}, {"atoms": "Hf6–O8", "group": "OH", "length_ang": 1.985, "bond_order": 0.88, "charge": -0.87, "hydrogen_bonds_accepted": 0, "angle_from_the_leaving_atom": 108}, {"atoms": "Hf6–O9", "group": "OH", "length_ang": 1.976, "bond_order": 0.92, "charge": -0.89, "hydrogen_bonds_accepted": 0, "angle_from_the_leaving_atom": 91}, {"atoms": "Hf6–F10", "group": "F", "length_ang": 1.995, "bond_order": 0.67, "charge": -0.59, "hydrogen_bonds_accepted": 0, "angle_from_the_leaving_atom": 140}], "other_changing_bonds": [{"atoms": "O5–H13", "length_ang": 1.213, "bond_order": 0.4}, {"atoms": "O7–H13", "length_ang": 1.223, "bond_order": 0.4}]}, {"point": "intermediate 2", "what": "an intermediate with the bond whole, and a new group other than water on the metal", "molecules": "Hf₂H₆O₇F⁻", "free_energy_at_25_C_kJ_per_mol": {"ωB97M-V": -54.5, "PBE0-D3(BJ)": -50.7, "r²SCAN-D4": -64.6, "LC-ωPBE-D3(BJ)": -47.6, "ωB97M-V in C-PCM": -65.1}, "energy_without_thermal_terms_by_ωB97M-V_kJ_per_mol": -92.4, "centre": "Hf6", "centre's_charge": 1.82, "centre's_neighbours": [{"atoms": "Hf6–O5", "group": "OH(Hf), which leaves", "length_ang": 2.209, "bond_order": 0.42, "charge": -0.81, "hydrogen_bonds_accepted": 0}, {"atoms": "Hf6–O7", "group": "OH", "length_ang": 2.027, "bond_order": 0.78, "charge": -0.91, "hydrogen_bonds_accepted": 0, "angle_from_the_leaving_atom": 88}, {"atoms": "Hf6–O8", "group": "OH", "length_ang": 2.026, "bond_order": 0.78, "charge": -0.91, "hydrogen_bonds_accepted": 0, "angle_from_the_leaving_atom": 88}, {"atoms": "Hf6–O9", "group": "OH", "length_ang": 1.993, "bond_order": 0.86, "charge": -0.91, "hydrogen_bonds_accepted": 0, "angle_from_the_leaving_atom": 86}, {"atoms": "Hf6–F10", "group": "F", "length_ang": 2.005, "bond_order": 0.67, "charge": -0.59, "hydrogen_bonds_accepted": 0, "angle_from_the_leaving_atom": 179}], "imaginary_modes_counted_as_real_per_cm": ["8i"]}, {"point": "saddle 3", "what": "Between the two ends of its descents, Hf6–O5 breaks.", "unstable_mode_per_cm": "78i", "that_mode_mostly_changes": ["O5–Hf6"], "free_energy_at_25_C_kJ_per_mol": {"ωB97M-V": 1.0, "PBE0-D3(BJ)": -3.4, "r²SCAN-D4": -16.2, "LC-ωPBE-D3(BJ)": 7.4, "ωB97M-V in C-PCM": 0.7}, "energy_without_thermal_terms_by_ωB97M-V_kJ_per_mol": -41.1, "centre": "Hf6", "centre's_charge": 1.87, "centre's_neighbours": [{"atoms": "Hf6–O5", "group": "OH(Hf), which leaves", "length_ang": 3.357, "bond_order": 0.05, "charge": -0.89, "hydrogen_bonds_accepted": 0}, {"atoms": "Hf6–O7", "group": "OH", "length_ang": 1.991, "bond_order": 0.89, "charge": -0.86, "hydrogen_bonds_accepted": 0, "angle_from_the_leaving_atom": 174}, {"atoms": "Hf6–O8", "group": "OH", "length_ang": 1.956, "bond_order": 0.95, "charge": -0.89, "hydrogen_bonds_accepted": 0, "angle_from_the_leaving_atom": 76}, {"atoms": "Hf6–O9", "group": "OH", "length_ang": 1.977, "bond_order": 0.9, "charge": -0.89, "hydrogen_bonds_accepted": 0, "angle_from_the_leaving_atom": 76}, {"atoms": "Hf6–F10", "group": "F", "length_ang": 1.987, "bond_order": 0.67, "charge": -0.59, "hydrogen_bonds_accepted": 0, "angle_from_the_leaving_atom": 68}]}, {"point": "the products' complex", "molecules": "HfH₄O₄ + HfH₂O₃F⁻", "free_energy_at_25_C_kJ_per_mol": {"ωB97M-V": -1.0, "PBE0-D3(BJ)": -9.3, "r²SCAN-D4": -19.5, "LC-ωPBE-D3(BJ)": 4.5, "ωB97M-V in C-PCM": 1.6}, "energy_without_thermal_terms_by_ωB97M-V_kJ_per_mol": -44.1, "centre": "Hf6", "centre's_charge": 1.79, "centre's_neighbours": [{"atoms": "Hf6–O5", "group": "OH(Hf), which leaves", "length_ang": 3.809, "bond_order": 0, "charge": -0.89, "hydrogen_bonds_accepted": 0}, {"atoms": "Hf6–O7", "group": "OH", "length_ang": 2.005, "bond_order": 0.82, "charge": -0.92, "hydrogen_bonds_accepted": 0}, {"atoms": "Hf6–O8", "group": "O", "length_ang": 1.878, "bond_order": 1.34, "charge": -1.01, "hydrogen_bonds_accepted": 1}, {"atoms": "Hf6–O9", "group": "OH", "length_ang": 2.046, "bond_order": 0.71, "charge": -0.89, "hydrogen_bonds_accepted": 1}, {"atoms": "Hf6–F10", "group": "F", "length_ang": 2.003, "bond_order": 0.67, "charge": -0.59, "hydrogen_bonds_accepted": 0}]}], "barrier": {"at_25_C_kJ_per_mol": {"ωB97M-V": 113.6, "PBE0-D3(BJ)": 100.7, "r²SCAN-D4": 98.3, "LC-ωPBE-D3(BJ)": 109.7, "ωB97M-V in C-PCM": 135.0}, "range_over_the_methods_kJ_per_mol": 36.7, "that_range_as_percent_of_ωB97M-V's_barrier": 32, "by_ωB97M-V_it_runs": "from intermediate 1 to saddle 2", "its_parts_by_ωB97M-V_kJ_per_mol": {"energy_in_a_vacuum": 123.3, "the_continuum": -4.8, "zero_point_energy": -6.8, "thermal_enthalpy": -3.3, "minus_T_times_entropy": 5.2}, "the_same_rise_by_the_structures'_B3LYP-D4_kJ_per_mol": 111.3}, "rates": [{"celsius": 25, "barrier_by_ωB97M-V_kJ_per_mol": 113.6, "log10_of_the_rate_per_second_with_1_mol_per_L_of_etchant": {"ωB97M-V": -7.1, "PBE0-D3(BJ)": -4.8, "r²SCAN-D4": -4.4, "LC-ωPBE-D3(BJ)": -6.4, "ωB97M-V in C-PCM": -10.9}}, {"celsius": 80, "barrier_by_ωB97M-V_kJ_per_mol": 114.5, "log10_of_the_rate_per_second_with_1_mol_per_L_of_etchant": {"ωB97M-V": -4.1, "PBE0-D3(BJ)": -2.2, "r²SCAN-D4": -1.9, "LC-ωPBE-D3(BJ)": -3.5, "ωB97M-V in C-PCM": -7.3}}], "another_path": {"mechanism": "binding first: the metal takes a new group, beside its waters or in place of one, and the bond breaks afterwards", "points": ["the reactants' complex", "saddle 1", "intermediate 1", {"point": "saddle 4", "what": "Between the two ends of its descents, Hf6–O5 breaks.", "unstable_mode_per_cm": "100i", "that_mode_mostly_changes": ["O5–Hf6"], "free_energy_at_25_C_kJ_per_mol": {"ωB97M-V": 7.5, "PBE0-D3(BJ)": 2.6, "r²SCAN-D4": -10.4, "LC-ωPBE-D3(BJ)": 15.1, "ωB97M-V in C-PCM": -2.3}, "energy_without_thermal_terms_by_ωB97M-V_kJ_per_mol": -42.3, "centre": "Hf6", "centre's_charge": 1.88, "centre's_neighbours": [{"atoms": "Hf6–O5", "group": "O(Hf), which leaves", "length_ang": 3.122, "bond_order": 0.08, "charge": -0.96, "hydrogen_bonds_accepted": 1}, {"atoms": "Hf6–O7", "group": "OH", "length_ang": 1.978, "bond_order": 0.89, "charge": -0.9, "hydrogen_bonds_accepted": 0, "angle_from_the_leaving_atom": 81}, {"atoms": "Hf6–O8", "group": "OH", "length_ang": 1.995, "bond_order": 0.84, "charge": -0.94, "hydrogen_bonds_accepted": 0, "angle_from_the_leaving_atom": 57}, {"atoms": "Hf6–O9", "group": "OH", "length_ang": 1.98, "bond_order": 0.88, "charge": -0.9, "hydrogen_bonds_accepted": 0, "angle_from_the_leaving_atom": 81}, {"atoms": "Hf6–F10", "group": "F", "length_ang": 1.975, "bond_order": 0.73, "charge": -0.56, "hydrogen_bonds_accepted": 0, "angle_from_the_leaving_atom": 163}]}, "the products' complex"], "barrier_at_25_C_kJ_per_mol": {"ωB97M-V": 115.3, "PBE0-D3(BJ)": 103.8, "r²SCAN-D4": 104.1, "LC-ωPBE-D3(BJ)": 115.8, "ωB97M-V in C-PCM": 135.0}}, "net_reaction": {"about": "That bond's reaction with the neutral reagent, between separate molecules in the continuum with no explicit water, each at 1 mol/L but for water, which is pure. Against eight measured equilibria, ωB97M-V's net reactions are 28 kJ/mol (109%) too favourable for the four in which HF replaces a borate's OH, and 6 (47%) off on average for the rest. Against the NBS tables (Wagman et al., J. Phys. Chem. Ref. Data 11, Suppl. 2, 1982), ωB97M-V in SMD hydrates a lone HF 14 kJ/mol (43%) too weakly, and a water 4 kJ/mol (16%) too strongly, which by itself makes the side with HF too high.", "smiles": "F + [OH][Hf]([OH])([OH])[O][Hf]([OH])([OH])[OH] >> [OH][Hf]([OH])([OH])[F] + [OH][Hf]([OH])([OH])[OH]", "free_energy_at_25_C_kJ_per_mol": {"ωB97M-V": -49.7, "PBE0-D3(BJ)": -47.3, "r²SCAN-D4": -50.1, "LC-ωPBE-D3(BJ)": -52.9, "CCSD(T)": -40.8, "ωB97M-V in C-PCM": -46.7}, "energy_without_thermal_terms_by_ωB97M-V_kJ_per_mol": -29.5}, "starts_in_the_search": 10750, "series": ["M(OH)₃–OM(OH)₃, in which what changes is the element M", "Hf(OH)₃ bound to a metal through O, in which what changes is the group that leaves", "Hf(OH)₃–OHf(OH)₃ with each etchant"], "structures_ang": {"the separate cluster": ["O -1.800 1.002 2.934", "Hf -0.548 -0.175 1.911", "O -1.511 -1.560 0.855", "O 0.728 -0.978 3.224", "O 0.408 0.819 0.498", "Hf 0.603 0.547 -1.441", "O 2.437 0.015 -1.981", "O -0.698 -0.933 -1.832", "O 0.066 2.229 -2.377", "H -2.575 1.449 2.565", "H -1.360 -1.530 -0.115", "H 1.362 -1.684 3.034", "H 3.184 -0.222 -1.414", "H -0.691 -1.492 -2.621", "H 0.396 2.512 -3.241"], "the reactants' complex": ["O 1.019 -2.012 -0.884", "Hf 1.170 -1.254 0.908", "O 0.333 -2.460 2.278", "O 3.089 -0.985 1.437", "O 0.239 0.491 0.944", "Hf -0.980 1.620 -0.117", "O -2.736 1.672 0.854", "O -0.233 3.477 -0.322", "O -1.187 0.918 -1.933", "F -0.317 -1.265 -2.889", "H 0.490 -1.730 -1.702", "H -0.293 -3.168 2.071", "H 3.836 -1.001 0.823", "H -3.605 1.627 0.431", "H 0.029 4.021 0.435", "H -0.854 0.051 -2.334"], "saddle 1": ["O -1.275 0.680 -1.690", "Hf -1.302 1.425 0.126", "O -0.939 3.400 0.141", "O -3.072 1.117 1.024", "O 0.115 0.463 1.110", "Hf 1.335 -1.043 0.730", "O 2.449 -1.544 2.312", "O 2.519 -0.551 -0.810", "O 0.246 -2.618 0.142", "F 0.302 -1.249 -2.188", "H -0.664 -0.091 -1.930", "H -0.426 3.870 -0.531", "H -3.685 0.410 0.778", "H 2.408 -1.147 3.193", "H 1.951 -0.692 -1.603", "H 0.039 -2.430 -0.803"], "intermediate 1": ["O -3.437 1.247 -0.530", "Hf -2.121 -0.024 0.298", "O -1.569 -1.438 -0.996", "O -2.968 -0.824 1.934", "O -0.403 0.817 0.684", "Hf 1.556 0.585 0.268", "O 2.434 1.723 -1.186", "O 1.118 -0.928 -1.091", "O 2.692 -0.681 1.402", "F 2.118 2.046 1.577", "H -3.239 1.860 -1.252", "H -0.590 -1.398 -1.151", "H -2.504 -1.358 2.594", "H 2.404 1.413 -2.102", "H 1.770 -1.424 -1.604", "H 2.736 -1.616 1.158"], "saddle 2": ["O 2.403 -0.005 2.421", "Hf 1.426 -0.925 0.894", "O 2.723 -2.082 -0.158", "O 0.009 -1.963 1.557", "O 0.507 0.444 -0.306", "Hf -1.533 0.806 -0.755", "O -0.057 1.416 -2.330", "O -2.061 2.485 0.164", "O -2.081 -0.718 0.376", "F -2.838 0.518 -2.237", "H 2.111 -0.056 3.342", "H 2.571 -3.022 -0.327", "H 0.588 0.903 -1.427", "H -0.027 0.901 -3.151", "H -2.362 2.549 1.081", "H -1.379 -1.249 0.857"], "intermediate 2": ["O 3.366 -0.764 0.567", "Hf 1.374 -1.033 0.774", "O 0.980 -3.015 0.823", "O 0.782 -0.235 2.349", "O 0.264 -0.042 -0.723", "Hf -1.557 1.205 -0.625", "O -0.652 2.489 -1.906", "O -2.583 -0.355 -1.413", "O -1.232 1.308 1.339", "F -3.209 2.340 -0.562", "H 3.899 -0.228 1.171", "H 0.468 -3.438 1.526", "H 0.508 -0.270 -1.635", "H 0.307 2.495 -2.028", "H -2.196 -1.241 -1.449", "H -0.518 0.785 1.795"], "saddle 3": ["O 1.117 -0.435 -1.924", "Hf 1.742 -0.839 -0.200", "O 2.064 0.905 0.830", "O 3.419 -1.981 -0.309", "O 0.263 -1.812 0.787", "Hf -1.993 0.644 0.399", "O -3.440 2.009 0.309", "O -1.398 0.266 -1.426", "O -0.585 1.472 1.513", "F -2.784 -0.964 1.256", "H -0.504 -2.205 0.349", "H 2.345 1.710 0.373", "H 3.803 -2.279 -1.144", "H -3.970 2.188 -0.480", "H -0.456 0.004 -1.682", "H 0.377 1.316 1.350"], "the products' complex": ["O 1.783 -1.120 -0.211", "Hf -0.017 -1.762 0.242", "O -1.211 -1.385 -1.345", "O 0.002 -3.691 0.773", "O -0.733 -0.681 1.741", "Hf 0.311 2.372 -0.284", "O -0.959 1.436 -1.523", "O 1.970 1.495 -0.346", "O -0.333 2.084 1.637", "F 0.532 4.278 -0.859", "H 1.917 -0.115 -0.276", "H -1.125 -1.854 -2.187", "H 0.683 -4.330 0.518", "H -1.057 0.460 -1.566", "H -1.154 2.513 1.919", "H -0.611 0.300 1.767"], "saddle 4": ["O -1.551 -0.118 -1.587", "Hf -0.247 1.305 -0.902", "O -0.070 2.878 -2.164", "O -0.663 1.879 1.018", "O 1.368 0.370 -0.742", "Hf 0.666 -1.939 1.238", "O 0.090 -0.410 2.351", "O 2.487 -1.668 0.470", "O -0.683 -2.315 -0.161", "F 0.783 -3.517 2.419", "H -2.493 0.081 -1.689", "H 0.739 3.117 -2.638", "H -1.486 2.341 1.235", "H -0.209 0.453 1.974", "H 2.343 -0.861 -0.104", "H -1.072 -1.597 -0.718"]}, "run_times": ["search by a learned potential (OrbMol-v2) plus a model of solvation, 4 runs (15 to 16 atoms): 150 to 1,172 s each on 16 vCPUs (AMD EPYC, Intel Xeon).", "convergence of saddles, with the descents to their ends, by B3LYP-D4 in C-PCM water, in PySCF, 4 runs (16 atoms): 414 to 758 s each on 8 vCPUs (AMD EPYC, Intel Xeon).", "relaxation of the lowest candidates by B3LYP-D4 in C-PCM water, in PySCF, 5 runs (15 to 16 atoms): 336 to 491 s each on 8 vCPUs (AMD EPYC).", "vibrations by B3LYP-D4 in C-PCM water, in PySCF, 9 runs (15 to 16 atoms): 291 to 449 s each on 16 vCPUs (AMD EPYC, Intel Xeon).", "def2-TZVPD single points in PySCF, in four functionals in SMD water, and in ωB97M-V also in C-PCM and a vacuum, 13 runs (1 to 16 atoms): 8 to 747 s each on 4 vCPUs (AMD EPYC, Intel Xeon).", "relaxation of the lowest candidates by B3LYP-D4 in C-PCM water, in PySCF, 4 runs (1 to 9 atoms): 10 to 189 s each on 4 vCPUs (AMD EPYC).", "search by a learned potential (OrbMol-v2) plus a model of solvation, 3 runs (2 to 9 atoms): 11 to 290 s each on 4 vCPUs (AMD EPYC).", "vibrations by B3LYP-D4 in C-PCM water, in PySCF, 3 runs (2 to 9 atoms): 7 to 174 s each on 4 vCPUs (AMD EPYC)."]}